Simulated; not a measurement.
{"formula": "Pd2OF2", "space_group": "I4_1/amd", "property": "Seebeck coefficient against doping and temperature", "of": {"carriers": "holes"}, "method": {"name": "Boltzmann equation at a constant relaxation time, on r²SCAN's bands with spin–orbit coupling", "program": "The DFT code and BoltzTraP2 26.3.1", "known_error": "In our only tests with gaps over 1 eV in r²SCAN, on three oxides and TiCoSb, whose gaps reach 2.2 eV, it fell short of all 14 measured coefficients, typically by a third."}, "notes": ["BoltzTraP2 interpolated the bands from 164 k-points that symmetry leaves distinct, and misses further points near the edges by about 1 meV.", "Each mass is that of one parabolic band with as many holes and the same conductivity or Seebeck coefficient. Those are of the holes alone, and count the undoped crystal's own among them.", "The values without an axis are for grains of all orientations side by side.", "While one sign of carrier conducts, the coefficient depends on how the relaxation time changes with energy, and not on its length. The second set of values has scattering in proportion to the density of states, which in doped crystals missed measurements by more, nearly always falling short, and sometimes had the wrong sign.", "Doping only moves the Fermi level in the static crystal's bands, which is crude at 10²¹ per cm³. Phonon drag and polarons are left out, and whether the crystal can be so doped or so heated isn't calculated.", "The remaining notes are on the crystal's structure and ground state.", "In our tests on compounds of Rh, Ir, Pd, Pt or Au with oxygen or a halogen, the gap in r²SCAN was typically 30 to 50% narrower than HSE06's, which may itself be too wide."], "caution": "Some of these results are doubtful; see the notes after them.", "values": {"net_doping_per_cm3": [1e+18, 1e+19, 1e+20, 1e+21], "seebeck_coefficient_microvolt_per_K": {"300 K": [814, 615, 418, 228], "600 K": [876, 679, 481, 282], "900 K": [-235, 594, 499, 300]}, "seebeck_coefficient_with_scattering_by_density_of_states_microvolt_per_K": {"300 K": [737, 539, 343, 163], "600 K": [837, 648, 450, 257], "900 K": [-652, 260, 486, 296]}, "seebeck_coefficient_by_axis_microvolt_per_K": {"a": {"300 K": [811, 612, 415, 226], "600 K": [875, 678, 480, 282], "900 K": [-125, 620, 499, 300]}, "c": {"300 K": [817, 619, 421, 230], "600 K": [876, 680, 482, 284], "900 K": [-332, 563, 498, 300]}}, "conductivity_over_relaxation_time_1e18_per_ohm_m_s": {"300 K": [0.0039, 0.039, 0.39, 3.8], "600 K": [0.0032, 0.032, 0.32, 3.1], "900 K": [0.014, 0.028, 0.26, 2.5]}, "conductivity_over_relaxation_time_by_axis_1e18_per_ohm_m_s": {"a": {"300 K": [0.0034, 0.034, 0.34, 3.3], "600 K": [0.0027, 0.027, 0.27, 2.6], "900 K": [0.01, 0.023, 0.22, 2.2]}, "c": {"300 K": [0.005, 0.05, 0.5, 4.9], "600 K": [0.0041, 0.041, 0.41, 4.1], "900 K": [0.023, 0.037, 0.34, 3.3]}}, "undoped_seebeck_coefficient_microvolt_per_K": {"600 K": -559, "900 K": -442}, "undoped_seebeck_coefficient_with_scattering_by_density_of_states_microvolt_per_K": {"600 K": -982, "900 K": -693}, "undoped_seebeck_coefficient_by_axis_microvolt_per_K": {"a": {"600 K": -382, "900 K": -366}, "c": {"600 K": -688, "900 K": -503}}, "undoped_conductivity_over_relaxation_time_1e18_per_ohm_m_s": {"600 K": 0.00023, "900 K": 0.017}, "undoped_conductivity_over_relaxation_time_by_axis_1e18_per_ohm_m_s": {"a": {"600 K": 0.00015, "900 K": 0.011}, "c": {"600 K": 0.0004, "900 K": 0.028}}, "undoped_carriers_of_each_sign_per_cm3": {"600 K": 1.7e+16, "900 K": 1.3e+18}, "fermi_level_below_the_valence_band_top_eV": {"300 K": [-0.17, -0.11, -0.05, 0.01], "600 K": [-0.41, -0.29, -0.17, -0.05], "900 K": [-0.62, -0.49, -0.31, -0.13]}, "conductivity_mass_in_electron_masses": {"300 K": [7.2, 7.2, 7.2, 7.4], "600 K": [8.8, 8.8, 8.9, 9.0], "900 K": [11, 11, 11, 11]}, "seebeck_mass_in_electron_masses": {"300 K": [12, 12, 12, 12], "600 K": [9.8, 9.8, 9.8, 9.5], "900 K": [7.6, 7.6, 7.5, 7.3]}, "highest_power_factor_over_relaxation_time_1e10_W_per_m_K2_s": {"300 K": 20, "600 K": 25, "900 K": 23}, "doping_at_that_power_factor_per_cm3": {"300 K": 1e+21, "600 K": 1e+21, "900 K": 1e+21}, "seebeck_coefficient_at_that_power_factor_microvolt_per_K": {"300 K": 228, "600 K": 282, "900 K": 300}, "gap_of_these_bands_eV": 1.19}, "structure": {"origin_choice": 2, "cell": {"a": 6.005, "c": 10.413}, "sites": [["Pd", "8c", 0, 0, 0], ["O", "4a", 0, 0.75, 0.125], ["F", "8e", 0, 0.25, 0.1309]], "relaxed_in": "r²SCAN", "starting_structure": "a calculated one from the Open Quantum Materials Database"}, "ground_state": {"method": "r²SCAN", "program": "dft", "energy_above_hull_meV_per_atom": 109, "magnetic_order": "none"}, "notes_on_the_results": {"notes": ["The undoped crystal's own electrons and holes change the coefficient by 10 μV/K or more up to 10¹⁹ per cm³ at 900 K, and the second set's often at heavier doping and lower temperature too. Those values, of which some even have their sign reversed, hang on the gap, and on giving electrons and holes the same relaxation time. r²SCAN usually makes a gap too narrow. HSE06 gives these bands a gap of 2.87 eV.", "The holes are so heavy that they may hop rather than move in bands, which the calculation assumes.", "The bands have a gap of 1.19 eV, against a gap of 1.22 eV without spin–orbit coupling.", "Within 0.3 eV of their top, the valence bands have maxima at Γ (one valley), at Γ (one valley, 0.02 eV lower) and at Γ (one valley, 0.09 eV lower).", "The undoped values hang on the gap, and the coefficient above all on the assumption that electrons and holes have the same relaxation time. At 600 K they hold only for a perfect crystal, since a real one's defects can outnumber so few carriers. At 600 K the coefficient can be tens of μV/K off, since the sums count no state over 18 kT from the Fermi level. At 300 K the gap is too wide for the sums to give them.", "The highest power factor is sought among the dopings of 10¹⁷ to 10²¹ per cm³ that give the coefficient the carriers' own sign, and leave the Fermi level within 0.5 eV of the gap. At 300, 600 and 900 K it is still rising at one of those limits.", "The remaining notes are on the crystal's structure and ground state.", "The crystal's relaxation began in space group Fddd with 10 atoms in the primitive cell, and ended within 0.03 Å of the higher symmetry of space group I4_1/amd."]}, "run_times": {"this_property": ["r²SCAN+SOC single point with band energies, 2 runs (10 atoms, 4×4×4 k-mesh): 10 s (bands at 46 k-points) and 28 s (bands at 142 k-points) on 16 vCPUs.", "BoltzTraP2, band interpolation and Boltzmann transport (10 atoms, 15 bands, 164 irreducible k-points): 8 s on 4 vCPUs (Intel Xeon).", "BoltzTraP2, band interpolation and search for valleys (10 atoms, 15 bands, 164 irreducible k-points): 3 s on 4 vCPUs (Intel Xeon).", "Together these used 11 vCPU-minutes."]}}